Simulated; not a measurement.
{"formula": "ZnSiP2", "space_group": "I-42d", "property": "point defect", "of": {"defect": "interstitial H"}, "method": {"name": "HSE06 supercell at one k-point, with the atoms held where r²SCAN left them after a search in PBEsol, and corrected for its size", "program": "VASP 6.6.1, with our DFT code for the band gap and the permittivities, and pydefect 0.10.1 for the correction", "known_error": "Hydrogen's levels were 0.09 eV from measured ones on average in eight semiconductors."}, "notes": ["Charges from +1 to −1 were calculated, in a supercell of 48 atoms whose images lie 10.0 Å apart. There, at one mean-value k-point, away from Γ, VASP relaxed ten defect structures with PBEsol, and then, with r²SCAN, the best at each charge that the defect held. A relaxation stops, often at its first step in the second functional, once it is predicted to gain under 4 meV more in the first or 8 meV in the second, and that gain is counted. One that runs out of steps may have up to 50 meV left. The size correction (after Kumagai and Oba) uses a static permittivity of 11.2 to 11.3 by axis.", "Only its likeliest places were calculated, so a lower one may have been missed. Only the nearest neighbours are listed, so longer bonds may be left out.", "The remaining notes are on the crystal's structure and ground state.", "The gap in r²SCAN is typically 20 to 30% too narrow, by our tests."], "structure": {"cell": {"a": 5.378, "c": 10.466}, "sites": [["Zn", "4a", 0, 0, 0], ["Si", "4b", 0, 0, 0.5], ["P", "8d", 0.2668, 0.25, 0.125]], "relaxed_in": "r²SCAN", "starting_structure": "a calculated one from the Open Quantum Materials Database"}, "values": {"host_band_gap_eV": 1.99, "stable_charges": [1, -1], "transition_levels": [{"charges": "+1/-1", "above_valence_band_eV": 1.34, "below_conduction_band_eV": 0.65}]}, "ground_state": {"method": "r²SCAN", "program": "our DFT code", "energy_above_hull_meV_per_atom": 0, "magnetic_order": "none"}, "notes_on_the_results": {"notes": ["VASP then ran HSE06 on three of the defect's structures and on the perfect cell, with the atoms held. Those are the states that were stable in r²SCAN or might become so, and the hybrid hasn't tested any other charge. The valence-band top is the perfect cell's highest level, moved by r²SCAN's step from its k-point to the true top, and the gap of 2.0 eV is HSE06's by our DFT code.", "As the Fermi level rises through the gap, the defect's charge goes from +1 to −1. (+1/−1) lies 1.34 eV above the valence-band top and 0.65 eV below the conduction-band bottom. It takes more than one electron at once (negative U), and there the charge 0 lies 0.61 eV higher by a hydrogen-like estimate.", "Counting from the valence-band top, the study from r²SCAN's energies, in the same gap, has (+1/−1) at 1.33 eV.", "At a charge of +1, it has 1 P at 1.39 Å. At a charge of −1, it has 1 Si at 1.56 Å."]}, "run_times": {"this_property": ["Our DFT code, r²SCAN single point (8 atoms, 75 k-points): 4 s on 4 vCPUs (AMD EPYC).", "Our DFT code, HSE06 single point with band energies (8 atoms, 75 k-points, bands at 2 k-points): 25 s on 16 vCPUs (AMD EPYC).", "Our DFT code, r²SCAN single point with band energies (8 atoms, 147 k-points, bands at 4 k-points): 4 s on 4 vCPUs (AMD EPYC).", "Our DFT code, r²SCAN DFPT Γ-point phonons, permittivity and Born charges with their ground state (8 atoms, 5×5×5 k-mesh, further k-points of its own for the field's response): 18 s on 16 vCPUs (AMD EPYC).", "pydefect, finite-size charge corrections, 12 runs: 2 to 3 s each on 4 vCPUs (AMD EPYC), summing to 27 s.", "Its runs, timed or not, include those on the perfect crystal, and the semilocal search for the defect's structures."]}}